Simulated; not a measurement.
{"film": "amorphous InGaZnO₄ of low density (5.24 g/cm³)", "defect": "two H in an oxygen vacancy", "series": "Pairs of H in oxygen vacancies in amorphous InGaZnO₄ of low density (5.24 g/cm³), from site to site", "method": "Plane-wave PAW DFT in our DFT code, at the one k-point (¼, ¼, ¼) and at the film's own fixed lattice. r²SCAN found the structures, with the middle of a smooth cutoff at 330 eV in the searches and then at 540 eV. HSE06, DD-PBE0 and HISS are single points at those structures, at 510 eV. DD-PBE0 has 1/ε∞ = 0.307 of exact exchange, by the film's calculated ε∞, and HISS is a double range-separated hybrid. An even number of electrons was relaxed without spin, and then tested for a lower magnetic state in r²SCAN, but in the hybrids only at saddles with a narrow gap. \"HSE06, relaxed\" is no single point, but has each structure converged again in HSE06. At each charge DFT relaxed starting structures about the site, and for a full shell that stayed there a learned potential proposed more. The lowest form at the site was taken, which needn't be the lowest in the cell. Where hops were searched, it then settled, step by step, into any lower minimum that it reaches with its electrons kept, either over less than 0.2 eV or, if that minimum is no hop away, by a way no higher than its lowest hop. Values are for the settled form unless they say otherwise. At charge 0 only forms with both H on metals were searched, and others may lie lower. At +2, which was searched less widely, the pair is H₂, or one H on metal with a hydroxyl near it. A formation energy has the Fermi level at the conduction edge, counts O from ½O₂ and H from ½H₂ at rest, and has Kumagai and Oba's correction for a charge's images. A level (q/q′) is the Fermi level at which those charges tie. Levels are counted from the same method's conduction edge in the perfect cell, with its atoms at rest, so a negative one is in the gap and a positive one in the band. That edge is at Γ, from a 2×2×2 mesh. Electrons that spread over more than a quarter of the atoms are the band's, and give no value. Atoms' shares and charges, lengths and harmonic wavenumbers are r²SCAN's. A free energy adds the ideal gas and three modes for each atom that comes or goes, and no other change in the film's vibrations or edges. To see whether the glass itself had relaxed, each full shell's form was undone, with any missing O put back in the best of up to 25 holes. A form one hop away wasn't, and may include such a gain. It's the end of one of the lowest few hops, and others may end lower. In, Ga and Zn count as bonded to O within 2.65, 2.35 and 2.5 Å, and to H within 2.45, 2.2 and 2.25. A bond to O is broken or made if it passes that by 0.15 Å on both sides. Coordinates are in Å from the O, the vacant site, the H or the middle of two H.", "film's_making": "The film is modelled by 8 cubic, periodic and stoichiometric cells of 168 atoms, with no surface and no hydrogen of their own. A learned potential cooled each from a melt, at 10 K/ps from 1,900 to 700 K, in a swollen box that it then released, which left it less dense, with wider voids. r²SCAN relaxed the cells to zero pressure, though a cube keeps a shear stress of about 1 GPa, and aged them: it put a vacancy (neutral, and +2) or a proton at each O, or a hydride beside each metal atom, relaxed, undid that and relaxed again, and kept any form that was over 0.04 eV lower with no O–O or metal–metal bond. A wider search can still find lower ones. A sputtered or ALD film isn't made so, and its structure may differ.", "known_errors": "At 34 sites r²SCAN's search was repeated with twice the effort and another seed. Of their 60 forms, 49 kept their energy within 0.05 eV. Seven came out lower, by up to 0.4 eV (about 30% of r²SCAN's gap), and four higher, by up to 0.75. Forms in five compositions were relaxed again in cells eight times as large, in r²SCAN at the lower cutoff and with no new search. Some bare vacancies then gave their electrons to the band, and fell by 0.4 to 1.5 eV (30% of r²SCAN's gap or more), so the small cell can hold forms that a film wouldn't. They were all three neutral ones whose filled level lay within 0.3 eV of the conduction edge, three of 13 from there to 0.7, and seven of nine at +1 within 0.6, but none of 13 deeper forms. With electrons kept at the defect, 39 levels moved by 0.05 eV (root mean square; 4% of that gap), and 81 formation energies by 0.06, but 20 others, in which more than five atoms move over 0.5 Å, by 0.18 (15%). At the same structures, 16 r²SCAN levels differed in VASP by 0.04 eV, and 40 formation energies by 0.07 (root mean squares; 3 and 5% of the gap). From each method's conduction edge, 29 levels lay on average 0.57 eV higher in r²SCAN than in the RPA with G₀W₀'s edge, and 0.40 higher in HSE06 (19 and 14% of G₀W₀'s gap). DD-PBE0's and HISS's differed from the RPA's by 2 and 5% of it (root mean squares), though their gaps are 17% wider.", "lab_check": "We found no measured thermodynamic level or formation energy of this defect in an amorphous film, so those and their trends with composition are unchecked. HSE06's gap of amorphous InGaZnO₄ is 21% under measured ones, and DD-PBE0's and HISS's are 8 to 9% over.", "cell": {"atoms": "In24 Ga24 Zn24 O96", "side_Å": 13.19, "film's_density_g/cm³": 5.24}, "site": "cell 5, site 151 (Ga2Zn), an O that was chosen at random, apart from its cell's others", "that_O_in_the_perfect_film": {"its_metals_(and_how_many_O_each_has)": "Ga at 1.84 Å (4 O), Ga at 1.84 Å (5 O), Zn at 2.04 Å (4 O)", "Bader_charge_e": -1.31, "electron's_potential_energy_over_the_mean_at_O_eV": -0.25, "atoms_within_3.5_Å_xyz": "O 0.00 0.00 0.00; Ga -1.57 0.28 -0.92; Ga 0.51 0.48 1.71; Zn 1.32 0.37 -1.51; O 0.45 2.12 -1.95; O -2.10 2.00 -0.76; O -0.08 2.52 1.70; O 1.37 -1.33 -2.41; O 1.32 -1.24 2.51; O -1.48 -0.46 -2.68; O -0.89 0.15 3.01; O -3.08 -0.73 -0.54; O 2.28 1.17 2.03; In -0.55 3.35 -0.38; O 3.02 1.21 -1.26; O -0.48 -3.38 0.69"}, "cell's_gap_eV": {"r²SCAN": 1.35, "HSE06": 2.49, "DD-PBE0": 3.74, "HISS": 3.38, "HSE06, relaxed": 2.54}, "calculated_static_permittivity_in_the_correction": 10.0, "charges": [{"charge": "+2", "starting_structures": "31, of which 1 went to another place or bonding", "hydrogen_is": "one H on metal and a hydroxyl", "hydrogen": [{"nearest_O_Å": 2.605, "its_metals": "Ga at 1.69 Å (4 O), Ga at 1.85 Å (4 O)", "other_H_Å": 2.912, "Bader_charge_e": -0.47}, {"nearest_O_Å": 1.006, "next_O_Å": 1.62, "between_those_O_Å": 2.59, "nearest_O's_metals": "In at 2.12 Å (4 O), In at 2.41 Å (6 O), In at 2.58 Å (5 O)", "other_H_Å": 2.912, "Bader_charge_e": 0.62}], "from_the_chosen_site_Å": 1.3, "film's_change": {"furthest_move": "Zn by 1.16 Å", "move_over_0.5_Å": "2 Zn, 1 In and 4 O", "bonds_broken": "2 In–O and 3 Zn–O", "bonds_made": "2 In–O, 1 Ga–O and 1 Zn–O"}, "atoms_within_3.5_Å_xyz": "H -1.17 0.74 -0.44; H 1.17 -0.74 0.44; Ga -0.57 1.27 1.05; O 0.21 -0.39 1.70; O 2.00 -0.90 -0.11; O 1.32 1.89 1.26; Zn 0.71 0.89 -2.73; O 0.44 -0.95 -2.96; O -1.49 -2.75 -0.23; Ga -2.28 1.10 -1.88; O -1.93 0.91 2.38; In 1.64 -2.19 -1.76; In 2.92 1.50 -0.07; In -1.30 -1.26 2.86; O 2.20 1.70 -1.97; O -0.72 2.18 -2.57", "H's_wavenumbers_cm⁻¹": [2912, 1469, 1130, 1050, 838, 692], "formation_energy_eV": {"r²SCAN": 3.09, "HSE06": 3.37, "DD-PBE0": 4.49, "HISS": 4.41, "HSE06, relaxed": 3.42}, "of_which_the_images'_correction_in_r²SCAN_eV": 0.46, "to_add_for_a_free_energy_eV": {"note": "Those two gases can't be in equilibrium together. In H₂, water sets a far lower potential for O, which wasn't calculated."}}, {"charge": "+1", "starting_structures": "2, of which 1 trapped their charge elsewhere in the film and 1 gave electrons to the conduction band", "no_form": "r²SCAN found none here, and the hybrids weren't tried."}, {"charge": "0", "starting_structures": "39", "hydrogen_is": "two H on metals", "hydrogen": [{"nearest_O_Å": 2.76, "its_metals": "Ga at 1.59 Å (4 O), Zn at 1.91 Å (3 O)", "other_H_Å": 2.334, "Bader_charge_e": -0.44}, {"nearest_O_Å": 2.698, "its_metals": "Ga at 1.55 Å (3 O)", "other_H_Å": 2.334, "Bader_charge_e": -0.4}], "from_the_chosen_site_Å": 0.58, "film's_change": {"furthest_move": "O by 1.20 Å", "move_over_0.5_Å": "1 O", "bonds_made": "1 In–O"}, "H's_wavenumbers_cm⁻¹": [1942, 1789, 832, 661, 607, 528], "formation_energy_eV": {"r²SCAN": 3.92, "HSE06": 3.88, "DD-PBE0": 3.91, "HISS": 4.06, "HSE06, relaxed": 3.88}, "a_lower_form_one_hop_away": {"hop": "from two H on metals to one H on metal and a hydroxyl", "barrier_in_r²SCAN_eV": 1.19, "formation_energy_eV": {"r²SCAN": 3.86, "HSE06": 3.73, "DD-PBE0": 3.77, "HISS": 3.96, "HSE06, relaxed": 3.73}}, "to_add_for_a_free_energy_eV": {"for its H, against 0.05 bar of H₂": {"100 °C": 0.62, "250 °C": 0.86}, "note": "Those two gases can't be in equilibrium together. In H₂, water sets a far lower potential for O, which wasn't calculated."}}], "level_(+2/0)_from_the_conduction_edge_eV": {"r²SCAN": 0.41, "HSE06": 0.25, "DD-PBE0": -0.29, "HISS": -0.17, "HSE06, relaxed": 0.23}, "that_level_with_the_lower_forms_one_hop_away_eV": {"r²SCAN": 0.38, "HSE06": 0.18, "DD-PBE0": -0.36, "HISS": -0.22, "HSE06, relaxed": 0.15}, "stable_charge_at_the_conduction_edge,_before_any_hop": {"r²SCAN": "+2", "HSE06": "+2", "DD-PBE0": "0", "HISS": "0", "HSE06, relaxed": "+2"}, "those_methods_agree_on_it": false, "formation_energy_of_this_site's_vacancy_with_no_H,_before_any_settling_elsewhere,_by_charge_eV": {"+2": {"r²SCAN": 4.19, "HSE06": 4.31, "DD-PBE0": 5.33, "HISS": 5.22, "HSE06, relaxed": 4.36}, "0": {"r²SCAN": 3.52, "HSE06": 3.35, "DD-PBE0": 3.43, "HISS": 3.74, "HSE06, relaxed": 3.34}}, "energy_of_filling_it_from_H₂,_for_each_H,_with_electrons_at_the_conduction_edge_eV": {"from charge 0 to 0": {"r²SCAN": 0.2, "HSE06": 0.27, "DD-PBE0": 0.24, "HISS": 0.16, "HSE06, relaxed": 0.27}, "from charge +2 to 0": {"r²SCAN": -0.13, "HSE06": -0.21, "DD-PBE0": -0.71, "HISS": -0.58, "HSE06, relaxed": -0.24}}, "repeats": [{"method": "r²SCAN in VASP 6.6.1, with its usual PAW potentials (In_d, Ga_d, Zn, O and H), at 600 eV and at the same k-point and structures. Where a filled level lies within 0.5 eV of the conduction edge, the lower of a singlet and a triplet is taken. A charged cell's PBEsol start warns of BRMIX, as it begins from neutral atoms. The gases, the alignment, the gap and the edge are VASP's own, the last two from a run at Γ alone.", "cell's_gap_eV": 1.33, "formation_energy_by_charge_eV": {"+2": 3.08, "0": 3.97}, "level_(+2/0)_from_the_conduction_edge_eV": 0.45}], "note_on_the_runs": "A run of rough relaxations has up to four, with the time of all and the steps of the longest.", "run_times": ["rough r²SCAN relaxations of a search, in our DFT code, 29 runs (168 to 169 atoms): 62 to 656 s each on 8 vCPUs (AMD EPYC, Intel Xeon).", "relaxations with a learned potential, and not DFT, 2 runs (169 atoms): 5 s each on one shared H100.", "r²SCAN relaxation and single point, in our DFT code, 3 runs (168 to 169 atoms): 251 to 319 s each on 8 vCPUs (AMD EPYC).", "single points in HSE06, DD-PBE0, HISS, with the search for lower states, in our DFT code, 3 runs (168 to 169 atoms): 40 to 48 s each on one H200.", "HSE06 relaxation and single point, in our DFT code, 3 runs (168 to 169 atoms): 22 to 27 s each on one H200.", "r²SCAN force constants by finite differences, in our DFT code, 3 runs (168 to 169 atoms): 340 to 653 s each on 8 vCPUs (AMD EPYC).", "the molecule O₂ in each method, in our DFT code (2 atoms): 46 s on one H200.", "the molecule H₂ in each method, in our DFT code (2 atoms): 47 s on one H200.", "single points in r²SCAN, HSE06, DD-PBE0, HISS, with the search for lower states, in our DFT code (168 atoms): 127 s on one H200.", "single points in HSE06, with the search for lower states, in our DFT code (168 atoms): 38 s on one H200."]}